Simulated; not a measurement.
{"formula": "Ba3Cu2RuO9", "space_group": "C2/m", "property": "relaxed structure and formation energy", "method": {"name": "r²SCAN+U (U = 3 eV on Cu)", "program": "dft", "known_error": "On oxides, oxysalts and halides of mono- and divalent Cu in our tests, each left out of the fit of its elements' energies, it missed measured formation enthalpies by 0.02 eV per atom on average. Its competing phases and elements may have used any of our builds. Put on one zero, their energies agreed within 0.13 meV per atom in nine of ten, but about one magnetic run in fifty ended in another state."}, "notes": ["A learned potential took the relaxation's first steps, and DFT finished it. No distortion of lower symmetry was looked for, except any that an order of spins or orbitals brings, so the crystal may be unstable against one.", "The hull is built from a list of measured and predicted phases of these elements, in the same method. Most of those were relaxed by a learned potential and then loosely by DFT, which in a few left the potential's cell as it was.", "The energies of the metals with a U, and of O₂, F₂ and Cl₂, each have a shift that is fitted to measured formation enthalpies.", "The states at the Fermi level are averaged over about 0.1 eV.", "A label such as Ba1 counts that element's sites, in the structure's order.", "The formation energy is relative to bcc Ba, Cu's fitted energy, hcp Ru and O₂'s fitted energy.", "Our list of phases has no other structure of this formula, so none was compared.", "The calculation leaves out spin–orbit coupling, which is strong on Ru, and can change or remove the moments, and with them the order and any gap.", "r²SCAN+U can choose the wrong magnetic order, or give one to a crystal that really has none."], "caution": "Some of these results are doubtful; see the notes after them.", "values": {"formation_energy_eV_per_atom": -1.793, "energy_above_hull_meV_per_atom": 77, "band_gap_eV": 0.0, "states_at_fermi_level_per_eV_per_atom": 0.38, "unenhanced_sommerfeld_coefficient_mJ_per_K2_per_mol_of_atoms": 0.9, "density_g_per_cm3": 6.64, "volume_Å3_per_atom": 13.08, "magnetic_order": "antiferromagnetic", "kind_of_order_is_decided_in_this_method": true, "net_moment_μB_per_formula_unit": 0.0, "dimensions_of_bonding": 3, "is_polar": false, "nearest_neighbours_Å": {"Ru–O": 1.87, "Cu–O": 1.92, "Ba–O": 2.73}, "neighbours": {"Ba1 and Ba2": "12 O at 2.73 to 2.95 Å [BaO₁₂ cuboctahedron]", "Cu": "6 O (5 at 1.92 to 2.09 and 1 at 2.45 Å) [CuO₆ octahedron, uneven bonds, angles 85 to 94°]", "Ru": "6 O (2 at 1.87 and 4 at 1.90 Å) [RuO₆ octahedron]", "O1 and O2": "2 Cu at 1.92 to 2.01 Å (180° apart) and 4 Ba at 2.73 to 2.87 Å", "O3": "1 Ru at 1.87 Å, 1 Cu at 2.45 Å (Ru–O–Cu 177°) and 4 Ba (2 at 2.79, 1 at 2.82 and 1 at 2.83 Å)", "O4": "1 Ru at 1.90 Å, 1 Cu at 2.09 Å (Ru–O–Cu 176°) and 4 Ba at 2.85 to 2.95 Å"}, "shortest_distances_of_other_pairs_Å": {"Ba–Cu": 3.31, "Ba–Ru": 3.49, "Cu–Cu": 3.84, "Ba–Ba": 3.89, "Cu–Ru": 3.99}, "lowest_mixture_of_other_formulas": [{"formula": "BaCu2O4", "space_group": "Cmmm", "share_of_atoms": 0.467, "formation_energy_eV_per_atom": -1.426, "structure_is_from": "our own calculations"}, {"formula": "Ba5Ru2O9(O2)", "space_group": "C2/c", "share_of_atoms": 0.3, "formation_energy_eV_per_atom": -2.361, "structure_is_from": "the Materials Project"}, {"formula": "Ba3Ru2O9", "space_group": "R-3c", "share_of_atoms": 0.233, "formation_energy_eV_per_atom": -2.131, "structure_is_from": "Alexandria"}], "energy_above_that_mixture_meV_per_atom": 77}, "structure": {"cell": {"a": 10.067, "b": 5.548, "c": 7.041, "beta": 93.85}, "sites": [["Ba", "2a", 0, 0, 0], ["Ba", "4i", 0.3314, 0, 0.679], ["Cu", "4i", 0.3366, 0, 0.1502], ["Ru", "2c", 0, 0, 0.5], ["O", "2b", 0, 0.5, 0], ["O", "4e", 0.25, 0.25, 0], ["O", "4i", 0.1491, 0, 0.3542], ["O", "8j", 0.0819, 0.2431, 0.6587]], "relaxed_in": "r²SCAN+U (U = 3 eV on Cu)", "before_relaxation": {"source": "a calculated one from the Alexandria database", "space_group": "P-3m1", "cell": {"a": 5.719, "c": 7.099}, "sites": [["Ba", "1a", 0, 0, 0], ["Ba", "2d", "1/3", "2/3", 0.3249], ["Cu", "2d", "1/3", "2/3", 0.8511], ["Ru", "1b", 0, 0, 0.5], ["O", "3e", 0.5, 0, 0], ["O", "6i", 0.1603, 0.8397, 0.656]]}}, "notes_on_the_results": {"notes": ["The crystal's relaxation began in space group P-3m1 with 15 atoms in the primitive cell, and didn't keep that symmetry.", "Through its 12 O, Ba1 shares faces with 6 Ba, 6 Cu and 2 Ru, and corners with 12 Ba. Through its 12 O, Ba2 shares faces with 6 Ba, 5 Cu and 3 Ru, and corners with 12 Ba. Through its 6 O, Cu shares faces with 8 Ba, and corners with 3 Cu (Cu–O–Cu 180°) and 3 Ru. Through its 6 O, Ru shares faces with 8 Ba, and corners with 6 Cu.", "Against the structure on which the magnetic orders were first compared, the lowest one's relaxation strains the crystal by up to 5.1% and shifts atoms by up to 0.12 Å.", "Occupations of the d shells' natural orbitals, out of 1 for each spin, with U = 3 eV on Cu: Cu, majority 1.00, 0.99 × 2, 0.98, 0.97 and minority 0.99 × 3, 0.84, 0.48.", "The electrons with a U may settle in several states, and this is the lowest that a search found in this cell.", "The crystal comes out as a metal with its U, which suits insulators: a U favours moments, and an order of charges or orbitals that would open a gap can be missed."]}, "run_times": {"relaxation_and_ground_state": ["The learned potential PET-MAD, first guess at the structure, which DFT may not use (15 atoms): 11 s on 4 vCPUs (Intel Xeon).", "r²SCAN+U single point, 10 runs: from 15 s (15 atoms, 144 k-points, light settings) to 30 s (15 atoms, 144 k-points, spin-polarised, light settings) on 4 vCPUs (AMD EPYC), summing to 3.7 min.", "r²SCAN+U single point, 16 runs (spin-polarised): from 9 s (15 atoms, 100 k-points, light settings) to 54 s (30 atoms, 72 k-points, light settings) on 16 vCPUs (AMD EPYC), summing to 5.8 min.", "r²SCAN+U relaxation, 7 runs (spin-polarised): from 21 s (15 atoms, 243 k-points, 6 steps) to 74 s (30 atoms, 96 k-points, 8 steps) on 16 vCPUs (AMD EPYC), summing to 4.5 min.", "r²SCAN+U single point (30 atoms, 72 k-points, spin-polarised, light settings): 37 s on 16 vCPUs (AMD EPYC).", "r²SCAN+U search for the lowest filling of the orbitals (30 atoms, 8 k-points, spin-polarised, light settings): 82 s on 4 vCPUs (AMD EPYC).", "r²SCAN+U single point with band energies (30 atoms, 240 k-points, bands at 198 k-points, spin-polarised): 99 s on 16 vCPUs (AMD EPYC).", "Together these used 3.7 vCPU-hours."]}}